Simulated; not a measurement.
{"formula": "Ba4Pa3VO12", "space_group": "Im-3m", "property": "electric field gradients and quadrupole couplings", "method": {"name": "r²SCAN", "program": "dft", "known_error": "In our tests on 74 crystals, none a known magnet or with a U, 83 quadrupole couplings lay typically 10% from the measured ones, but small ones can be far off, and in four salts with nearly degenerate d orbitals Fe's Mössbauer splittings were mostly 1.6 to 3 times too large."}, "notes": ["The gradients are for atoms at rest. Vzz is the tensor's principal value of largest size. A coupling is the size of eQVzz/h, for the isotope's tabulated quadrupole moment Q (Stone, IAEA, INDC(NDS)-0833, 2021). A site's number counts its element's sites in the structure's order.", "Spin–orbit coupling is left out, which can move the gradients at and beside Pa. In our tests it moved some heavy elements' by next to nothing, and Bi's in Bi₂Se₃ by over half.", "The gradients are those of the magnetic state, whose order, uneven filling of the orbitals or slight distortion can give a site a gradient or an asymmetry that the structure's symmetry forbids. Where it makes a site's atoms differ, the largest is given. An NQR line leaves out the hyperfine field of that order, which would split it.", "The remaining notes are on the crystal's structure and ground state.", "Few compounds of Pa have been made, so a missing competing phase is likelier than usual.", "Without a U, r²SCAN can turn an insulating oxide or halide with moments into a metal.", "r²SCAN can give a metal moments that are too large, or that the real one lacks, and can choose the wrong order."], "caution": "Some of these results are doubtful; see the notes after them.", "structure": {"cell": {"a": 8.74}, "sites": [["Ba", "8c", 0.25, 0.25, 0.25], ["Pa", "6b", 0, 0.5, 0.5], ["V", "2a", 0, 0, 0], ["O", "12d", 0.25, 0, 0.5], ["O", "12e", 0.2525, 0, 0]], "relaxed_in": "r²SCAN", "starting_structure": "a calculated one from the Alexandria database"}, "values": {"sites": {"Ba": {"Vzz_1e21_V_per_m2": -5.87, "asymmetry": 0.0, "isotope": "137Ba", "quadrupole_coupling_size_MHz": 33.5, "highest_NQR_line_MHz": 16.7}, "Pa": {"Vzz_1e21_V_per_m2": null}, "V": {"Vzz_1e21_V_per_m2": 0.0}, "O1": {"Vzz_1e21_V_per_m2": -2.54, "asymmetry": 0.0, "Vzz_axis": "along ⟨100⟩ (towards a neighbouring Pa)", "isotope": "17O", "quadrupole_coupling_size_MHz": 1.57, "highest_NQR_line_MHz": 0.471}, "O2": {"Vzz_1e21_V_per_m2": -1.14, "asymmetry": 0.0, "Vzz_axis": "along ⟨100⟩ (along its bonds to Pa and V)", "isotope": "17O", "quadrupole_coupling_size_MHz": 0.707, "highest_NQR_line_MHz": 0.212}}}, "ground_state": {"method": "r²SCAN", "program": "dft", "energy_above_hull_meV_per_atom": 77, "magnetic_order": "ferromagnetic"}, "notes_on_the_results": {"notes": ["In 10²¹ V/m², Vzz comes out as +1.83 (asymmetry 0.00) at Pa. That isn't given as a value, since the f shell may be partly filled, and this calculation can't be relied on for which of its orbitals are filled.", "By Löwdin's projections, O1's p orbital along the axis of Vzz holds 1.59 electrons, and the two across it 1.63 each on average; O2's p orbital along the axis of Vzz holds 1.63 electrons, and the two across it 1.64 each on average. These counts move charge from anions to cations, so they compare only between sites with like neighbours, and to about 0.03 electron. In our tests an imbalance of under 0.2 electron followed the gradient poorly.", "At Ba, a coarser mesh of k-points may change the gradient by up to a quarter, or by 0.04 × 10²¹ V/m² where it is small.", "The remaining notes are on the crystal's structure and ground state.", "The V ions lie on a symmetry axis and, by a rough count from the net moment, may have their d level partly filled. Uniform strains that split it led to no clearly lower state, but no run started from a Jahn–Teller distortion that alternates from ion to ion. So r²SCAN could have missed a gap that needs such a distortion, or an order of the orbitals or charges.", "The ground state's Fermi level lies about 0.1 eV above a gap of about 0.5 eV, with 1 electron between them for every 20 atoms, and about 0.2 eV below a gap of about 0.4 eV, with 2 holes between them for every 20 atoms. r²SCAN puts the filled 5f levels of protactinium too high and the empty ones too low, which can close a gap, and then makes its magnetic order unreliable."]}, "run_times": {"this_property": ["r²SCAN single point with electric field gradients, 2 runs (20 atoms, spin-polarised): 33 s (9×9×9 k-mesh) and 44 s (7×7×7 k-mesh) on 16 vCPUs.", "r²SCAN single point (20 atoms, 256 k-points, spin-polarised): 57 s on 16 vCPUs (Intel Xeon).", "Together these used 36 vCPU-minutes."]}}